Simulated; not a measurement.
{"reaction": "MnCp(CO)2(NCMe) → MnCp(CO)(NCMe) + CO", "what": "Loss of CO from (acetonitrile)dicarbonyl(cyclopentadienyl)manganese as a neutral molecule, in the gas", "ligands": {"Cp": "cyclopentadienyl", "CO": "carbonyl", "NCMe": "acetonitrile"}, "about": "Each species is calculated as one uncharged molecule in vacuum, in its lowest form found, whatever its form in a real solid, liquid or vapour. Molecules are chosen to fill series, and some have never been made.", "series": ["Loss of CO from MnCp(CO)2Z (Z neutral) as a neutral molecule, in the gas"], "method": {"program": "The DFT code, in Gaussian basis sets, with all electrons and scalar relativity (X2C).", "structures": "Shapes, conformers and spins were searched with the learned potential OrbMol-v2. The lowest few of each spin were then relaxed in PBE0-D3(BJ), which also gave the harmonic vibrations. That used x2c-TZVPPall on C and H, and the energies' basis on other atoms.", "energies": "Single points on those structures, each with a search for lower electronic states, in x2c-TZVPPall (quadruple zeta from K on) with added diffuse functions, and with no counterpoise correction. Open shells are unrestricted, and so is a singlet where that lowers it. Each species has the spin that is lowest in ωB97M-V, which is the main method. ωB97M(2) is a double hybrid. Its second-order term can fail badly for a partly filled d shell, above all in the first row.", "CCSD(T)": "On restricted Hartree–Fock orbitals, in x2c-TZVPPall, plus MP2's change on going to x2c-QZVPPall with added diffuse functions. Hf to Hg instead have cc-pwCVTZ-PP and cc-pwCVQZ-PP, with core potentials. The valence is correlated, with any shells just under it, and the rest is frozen. It isn't extrapolated to a complete basis.", "thermal_terms": "An ideal gas at 1 bar, of rigid rotors with PBE0-D3(BJ)'s unscaled harmonic vibrations. The entropy of modes under about 100 cm⁻¹ is damped by Grimme's formula. Only one conformer counts, so entropies and free energies of floppy molecules are rough. All the methods share these terms, and the spin–orbit shift.", "charges_and_bond_orders": "Intrinsic charges and spin populations come from the DFT code's own form of intrinsic atomic orbitals, and bond orders are Wiberg–Mayer indices in similar orbitals.", "spin_orbit_coupling": "Only degenerate radicals' first-order lowering is counted, from their PBE0 orbitals, or for a free atom from the DFT code's built-in PBE atom."}, "check_against_measurements": "On 25 measured binding enthalpies of neutral ligands (mostly CO on transition metals, and amines and ethers on group 13), ωB97M-V is off by a mean of 13 kJ/mol (12%), and misses the marks that were set beforehand. Its changes between like molecules are 52% off, and 23 of the 27 clear ones have the right sign. The other methods' mean errors are PBE0-D3(BJ) 14% (a miss), r²SCAN-D4 17% (a miss), ωB97M(2) 27% (a miss), CCSD(T) 9.9% on 18. CCSD(T)'s leaves out 2 cases with a free Cu atom or opposed spins, withheld by a rule made after this check showed that such values can be far off.", "check_of_the_search": "Of 139 random reactions that were searched again, with 2.5 times the effort and other random starts, 0 of 263 species and 2 of 32 saddles came out over 4 kJ/mol lower. The largest fall in a barrier was 41 kJ/mol (13%). The reaction enthalpies moved by a mean of 0.1 kJ/mol (0.04%). That leaves out 1 whose repeat hadn't ended.", "doubts": ["Some of these results are doubtful; see the notes after them."], "products_less_reactants": {"enthalpy_at_298_K_kJ_per_mol": {"ωB97M-V": 140.9, "PBE0-D3(BJ)": 158.9, "r²SCAN-D4": 201.4, "ωB97M(2)": 266.4, "CCSD(T)": 184.3}, "agreement": "The 5 values agree on its sign. They span 126 kJ/mol, or 89% of ωB97M-V's.", "its_parts_kJ_per_mol": {"ωB97M-V electronic energy": 151.5, "spin–orbit shift": 0.0, "PBE0-D3(BJ) zero-point energy": -15.5, "heating to 298 K": 4.8}, "PBE0-D3(BJ)_entropy_at_298_K_J_per_mol_K": 180, "ωB97M-V_Gibbs_energy_at_1_bar_kJ_per_mol": {"298 K": 87, "500 K": 50, "700 K": 13}, "D3(BJ)_dispersion's_part_of_PBE0's_value_kJ_per_mol": 12.7}, "the_broken_bond_in_PBE0-D3(BJ)": {"ligand": "CO", "distances_Å": {"Mn–C": 1.768}, "bond_order": 1.08, "relaxed_force_constant_N_per_m": 332, "ligand's_intrinsic_charge_e": -0.16, "ligand's_Bader_charge_e": -0.3, "electronic_energy_to_part_the_unrelaxed_fragments_kJ_per_mol": 215, "their_relaxation_afterwards_kJ_per_mol": {"the rest": -41, "the ligand": -4}}, "ceilings_on_the_rate": {"method": "A rough ceiling, as no path was searched: the equilibrium constant, times the rate at which the two products would rejoin if every collision of hard spheres 5 Å across did so, and at most kT/h. A barrier to rejoining, a change of spin or the need to line up makes the real rate lower, perhaps by powers of ten. It's the forward rate alone, in the high-pressure limit, so a small molecule at a reactor's pressure can be far slower, and a surface far faster. The rates aren't checked against measurements, and an error of 10 kJ/mol changes one 8-fold at 300 °C. The methods share their entropies, whose error can be tenfold too, and isn't in the spread.", "200 °C": {"log10_of_the_rate_per_s": {"ωB97M-V": 3.8, "PBE0-D3(BJ)": 1.8, "r²SCAN-D4": -2.9, "ωB97M(2)": -10.1, "CCSD(T)": -1.0}, "spread_across_methods_in_powers_of_ten": 13.9, "in_ωB97M-V": {"set_by": "the products' parting", "ΔH_kJ_per_mol": 141, "log10_of_the_prefactor_of_exp(−ΔH/RT)_per_s": 19.4}}, "300 °C": {"log10_of_the_rate_per_s": {"ωB97M-V": 6.5, "PBE0-D3(BJ)": 4.9, "r²SCAN-D4": 1.0, "ωB97M(2)": -4.9, "CCSD(T)": 2.6}, "spread_across_methods_in_powers_of_ten": 11.4, "in_ωB97M-V": {"set_by": "the products' parting", "ΔH_kJ_per_mol": 140, "log10_of_the_prefactor_of_exp(−ΔH/RT)_per_s": 19.3}}, "400 °C": {"log10_of_the_rate_per_s": {"ωB97M-V": 8.4, "PBE0-D3(BJ)": 7.0, "r²SCAN-D4": 3.7, "ωB97M(2)": -1.4, "CCSD(T)": 5.0}, "spread_across_methods_in_powers_of_ten": 9.7, "in_ωB97M-V": {"set_by": "the products' parting", "ΔH_kJ_per_mol": 140, "log10_of_the_prefactor_of_exp(−ΔH/RT)_per_s": 19.2}}}, "species": [{"species": "MnCp(CO)2(NCMe)", "name": "(acetonitrile)dicarbonyl(cyclopentadienyl)manganese", "formula": "C9H8MnNO2", "spin": "singlet", "spins_tried": ["singlet", "triplet", "quintet"], "starts_relaxed": {"by the learned potential": 44, "by DFT, until clearly higher": 4}, "in_PBE0-D3(BJ)": {"bonds_to_the_centre": [{"ligand": "Cp", "count": 1, "binds": "by 5 of its 5 possible donor atoms", "distances_Å": {"Mn–C": [2.111, 2.113, 2.145, 2.147, 2.155]}, "sum_of_those_bonds'_orders": 1.27, "ligand's_intrinsic_charge_e": -0.37}, {"ligand": "CO", "count": 2, "distances_Å": {"Mn–C": 1.768}, "bond_order": 1.08, "relaxed_force_constant_N_per_m": 332, "ligand's_intrinsic_charge_e": -0.16}, {"ligand": "NCMe", "count": 1, "distances_Å": {"Mn–N": 1.901}, "bond_order": 0.5, "relaxed_force_constant_N_per_m": 190, "ligand's_intrinsic_charge_e": 0.07}], "angles_degrees": {"C–Mn–C": [92], "C–Mn–Cp": [123], "C–Mn–N": [93, 94], "Cp–Mn–N": [123]}, "centre's_charge_e": {"intrinsic": 0.62, "Bader": 1.01}, "dipole_moment_D": 5.76, "highest_filled_level_eV": -5.52, "orbital_gap_eV": 4.95, "zero_point_energy_kJ_per_mol": 395.4, "entropy_at_298_K_J_per_mol_K": 482, "strongest_harmonic_infrared_bands_[cm⁻¹,km/mol]": [[616, 74], [648, 70], [2017, 1101], [2067, 969], [2385, 148]], "atoms_Å": "Mn 0.000 0.000 0.000; C 1.706 0.558 1.194; C 1.907 -0.732 0.660; C 1.873 -0.615 -0.761; C 1.654 0.741 -1.083; C 1.549 1.478 0.133; H 1.631 0.795 2.244; H 2.063 -1.639 1.222; H 1.999 -1.420 -1.467; H 1.581 1.150 -2.078; H 1.389 2.540 0.225; C -1.107 0.836 -1.096; O -1.780 1.387 -1.848; C -0.715 -1.573 -0.374; O -1.128 -2.611 -0.650; C -2.636 0.674 3.579; C -1.779 0.456 2.436; N -1.111 0.280 1.518; H -3.286 1.532 3.406; H -3.256 -0.206 3.756; H -2.036 0.863 4.470"}}, {"species": "MnCp(CO)(NCMe)", "name": "(acetonitrile)(carbonyl)(cyclopentadienyl)manganese", "formula": "C8H8MnNO", "spin": "triplet", "⟨S²⟩_in_ωB97M-V": 2.062, "spins_tried": ["singlet", "triplet", "quintet"], "electronic_energies_of_other_low_spins_over_this_one_kJ_per_mol": {"quintet": {"ωB97M-V": 25.5, "PBE0-D3(BJ)": 28.6, "r²SCAN-D4": 75.1, "ωB97M(2)": 140.0}, "broken-symmetry singlet (a mixture of spins, with ⟨S²⟩ = 0.92 in ωB97M-V)": {"ωB97M-V": 36.4, "PBE0-D3(BJ)": 36.6, "r²SCAN-D4": 21.0, "ωB97M(2)": 19.4}}, "starts_relaxed": {"by the learned potential": 102, "by DFT, until clearly higher": 6}, "in_PBE0-D3(BJ)": {"bonds_to_the_centre": [{"ligand": "Cp", "count": 1, "binds": "by 5 of its 5 possible donor atoms", "distances_Å": {"Mn–C": [2.151, 2.152, 2.201, 2.202, 2.205]}, "sum_of_those_bonds'_orders": 1.06, "ligand's_intrinsic_charge_e": -0.55}, {"ligand": "CO", "count": 1, "distances_Å": {"Mn–C": 1.77}, "bond_order": 1.22, "relaxed_force_constant_N_per_m": 331, "ligand's_intrinsic_charge_e": -0.29}, {"ligand": "NCMe", "count": 1, "distances_Å": {"Mn–N": 1.912}, "bond_order": 0.49, "relaxed_force_constant_N_per_m": 173, "ligand's_intrinsic_charge_e": 0.05}], "angles_degrees": {"C–Mn–Cp": [127], "C–Mn–N": [99], "Cp–Mn–N": [134]}, "centre's_charge_e": {"intrinsic": 0.79, "Bader": 1.01}, "centre's_intrinsic_spin_population": 2.19, "dipole_moment_D": 6.73, "highest_filled_level_eV": -4.64, "orbital_gap_eV": 3.55, "zero_point_energy_kJ_per_mol": 366.5, "entropy_at_298_K_J_per_mol_K": 464, "strongest_harmonic_infrared_bands_[cm⁻¹,km/mol]": [[567, 44], [806, 73], [979, 39], [1987, 1445], [2350, 174]], "atoms_Å": "Mn 0.000 0.000 0.000; C -1.929 0.041 -1.061; C -1.063 -0.857 -1.731; C 0.056 -0.124 -2.196; C -0.088 1.215 -1.773; C -1.328 1.318 -1.063; H -2.866 -0.218 -0.590; H -1.237 -1.911 -1.882; H 0.894 -0.530 -2.742; H 0.592 2.028 -1.974; H -1.737 2.221 -0.640; C 0.716 1.197 1.089; O 1.156 2.044 1.744; C 1.018 -3.746 2.291; C 0.686 -2.553 1.548; N 0.431 -1.591 0.969; H 1.134 -3.513 3.350; H 0.236 -4.498 2.175; H 1.957 -4.159 1.920"}}, {"species": "CO", "name": "carbon monoxide", "formula": "CO", "smiles": "[C-]#[O+]", "spin": "singlet"}], "notes_on_the_results": {"doubts": ["ωB97M-V's reaction energy is 43 kJ/mol below CCSD(T)'s 195 (both electronic), so the main value is unsure.", "The reaction energy by ωB97M(2) lies 65 kJ/mol outside the range of ωB97M-V, PBE0-D3(BJ) and r²SCAN-D4. Either side may be wrong, as where one determinant describes a species badly."]}, "run_times": ["search over shapes, conformers and spins, with the learned potential OrbMol-v2, 3 runs (2 to 21 atoms): 11 to 379 s each on 4 vCPUs (AMD EPYC, Intel Xeon).", "PBE0-D3(BJ) relaxations and vibrations, in the DFT code, 2 runs (19 to 21 atoms): 1,637 to 4,447 s each on 8 vCPUs (AMD EPYC).", "single points in four functionals, with PBE0's charges and bond orders, in the DFT code, 4 runs (19 to 21 atoms): 548 to 1,237 s each on 8 vCPUs (AMD EPYC, Intel Xeon).", "PBE0-D3(BJ) relaxations and vibrations, in the DFT code (2 atoms): 6 s on 4 vCPUs (AMD EPYC).", "single points in four functionals, with PBE0's charges and bond orders, in the DFT code (2 atoms): 9 s on 4 vCPUs (AMD EPYC).", "CCSD(T) in a triple-zeta basis, and MP2 in a quadruple-zeta one, in the DFT code, 2 runs (19 to 21 atoms): 46 to 147 s each on one H200.", "CCSD(T) in a triple-zeta basis, and MP2 in a quadruple-zeta one, in the DFT code (2 atoms): 3 s on 4 vCPUs (AMD EPYC).", "PBE0-D3(BJ) single points of the two unrelaxed fragments, in the DFT code (19 atoms): 29 s on 8 vCPUs (AMD EPYC)."]}